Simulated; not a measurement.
{"formula": "MgGaCrS4", "space_group": "Imma", "property": "relaxed structure and formation energy", "method": {"name": "r²SCAN", "program": "dft", "known_error": "On compounds other than oxides and halides in our tests, it missed measured formation enthalpies by 0.06 eV per atom and volumes by 1.6% on average. Its competing phases and elements may have used any of our builds. Put on one zero, their energies agreed within 0.13 meV per atom in nine of ten, but about one magnetic run in fifty ended in another state."}, "notes": ["A learned potential took the relaxation's first steps, and DFT finished it. No distortion of lower symmetry was looked for, except any that an order of spins or orbitals brings, so the crystal may be unstable against one.", "The hull is built from a list of measured and predicted phases of these elements, in the same method. Most of those were relaxed by a learned potential and then loosely by DFT, which in a few left the potential's cell as it was.", "In our tests the cohesive energies of 22 transition metals missed by 0.4 eV per atom on average, and a compound carries its elements' errors in proportion.", "A label such as S1 counts that element's sites, in the structure's order.", "Our list of phases has no other structure of this formula, so none was compared.", "The relaxed crystal is itself among the listed phases, one from the Materials Project.", "Its gap is called direct or indirect in the zone of the magnetic cell, which is twice as large as the crystal's primitive cell and folds its bands.", "r²SCAN can choose the wrong magnetic order, or give one to a crystal that really has none."], "caution": "Some of these results are doubtful; see the notes after them.", "values": {"formation_energy_eV_per_atom": -1.106, "energy_above_hull_meV_per_atom": 60, "cohesive_energy_eV_per_atom": 3.94, "band_gap_eV": 1.63, "gap_is_direct": false, "least_direct_gap_eV": 1.69, "density_g_per_cm3": 3.39, "volume_Å3_per_atom": 19.17, "magnetic_order": "antiferromagnetic", "kind_of_order_is_decided_in_this_method": true, "net_moment_μB_per_formula_unit": 0.0, "dimensions_of_bonding": 3, "is_polar": false, "nearest_neighbours_Å": {"Cr–S": 2.42, "Mg–S": 2.42, "Ga–S": 2.45}, "neighbours": {"Mg": "4 S (2 at 2.42 and 2 at 2.43 Å) [MgS₄ tetrahedron]", "Ga": "6 S (4 at 2.45 and 2 at 2.47 Å) [GaS₆ octahedron, angles 83 to 97°]", "Cr": "6 S (2 at 2.42 and 4 at 2.43 Å) [CrS₆ octahedron, angles 84 to 96°]", "S1": "1 Mg at 2.42 Å, 1 Cr at 2.42 Å and 2 Ga at 2.45 Å", "S2": "2 Cr at 2.43 Å, 1 Mg at 2.43 Å and 1 Ga at 2.47 Å"}, "shortest_distances_of_other_pairs_Å": {"Ga–Ga": 3.61, "Cr–Cr": 3.62, "Ga–Cr": 3.62}, "lowest_mixture_of_other_formulas": [{"formula": "MgCr2S4", "space_group": "Fd-3m", "share_of_atoms": 0.5, "formation_energy_eV_per_atom": -1.248, "structure_is_from": "the Materials Project"}, {"formula": "MgGa2S4", "space_group": "C2/c", "share_of_atoms": 0.5, "formation_energy_eV_per_atom": -1.083, "structure_is_from": "the Materials Project"}], "energy_above_that_mixture_meV_per_atom": 60}, "structure": {"cell": {"a": 7.219, "b": 7.23, "c": 10.283}, "sites": [["Mg", "4e", 0, 0.25, 0.6262], ["Ga", "4c", 0.25, 0.25, 0.25], ["Cr", "4a", 0, 0, 0], ["S", "8h", 0, 0.0209, 0.2353], ["S", "8i", 0.2248, 0.25, 0.0103]], "relaxed_in": "r²SCAN", "before_relaxation": {"source": "a calculated one from the Alexandria database", "space_group": "Imma", "cell": {"a": 7.247, "b": 7.261, "c": 10.351}, "sites": [["Mg", "4e", 0, 0.25, 0.6264], ["Ga", "4c", 0.25, 0.25, 0.25], ["Cr", "4a", 0, 0, 0], ["S", "8h", 0, 0.0198, 0.2332], ["S", "8i", 0.2229, 0.25, 0.0099]]}}, "notes_on_the_results": {"notes": ["Through its 4 S, Mg shares corners with 6 Ga and 6 Cr. Through its 6 S, Ga shares edges with 2 Ga and 4 Cr, and corners with 6 Mg. Through its 6 S, Cr shares edges with 4 Ga and 2 Cr, and corners with 6 Mg.", "The formation energy is relative to hcp Mg, α-Ga, antiferromagnetic bcc Cr and orthorhombic S₈.", "Without a U, the gap in r²SCAN of a compound with moments on an open d shell can be several times too narrow."]}, "run_times": {"relaxation_and_ground_state": ["The learned potential PET-OMat, first guess at the structure, which DFT may not use (14 atoms): 8 s on 4 vCPUs (AMD EPYC).", "r²SCAN single point, 9 runs: from 9 s (14 atoms, 48 k-points, light settings) to 27 s (14 atoms, 5×5×5 k-mesh, spin-polarised) on 4 vCPUs (AMD EPYC), summing to 2.6 min.", "r²SCAN single point, 7 runs (spin-polarised): from 11 s (28 atoms, 24 k-points, light settings) to 17 s (28 atoms, 72 k-points) on 16 vCPUs (AMD EPYC), summing to 93 s.", "r²SCAN relaxation (14 atoms, 48 k-points, spin-polarised, 5 steps): 12 s on 16 vCPUs (AMD EPYC).", "r²SCAN single point with band energies, 2 runs (28 atoms, 72 k-points, spin-polarised): 22 s (bands at 15 k-points) and 37 s (bands at 42 k-points) on 16 vCPUs (AMD EPYC).", "Together these used 55 vCPU-minutes."]}}